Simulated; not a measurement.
{"formula": "NdNiC2", "space_group": "Amm2", "property": "surface energy and work function", "of": {"face": "(1 1 1)", "terminations": ["C, with C at 0.79 Å and Nd at 0.92 Å beneath it as cut", "Ni, with Nd at 0.29 Å beneath it as cut"]}, "method": {"name": "r²SCAN on a slab", "program": "our DFT code", "known_error": "In our r²SCAN tests, work functions were 0.2 eV too low on average and up to 0.7 (37 faces of 16 crystals), and five elements' mean surface energies within 21% of measurement; compounds' are untested."}, "notes": ["The slab has no spin, so any moment that Ni would take up at the face is left out.", "The surface stress is rough: in our test on one face of a metal, it went from 0.8 to 1.9 N/m with the mesh and the thickness.", "The cut breaks 20.0 Nd–C (2.75 to 2.77 Å), 15.0 Nd–Ni (3.04 to 3.05 Å) and 5.0 Ni–C (1.96 Å) bonds per nm², for the two new faces together.", "The slab's two sides differ, so its energy and stress are their means, and any pair of numbers is in the order of the terminations.", "The slab is bare and stoichiometric. A learned potential (PET-OMat) chose its cut and starting positions, from which r²SCAN relaxed it, with its middle held. A reconstruction may have been missed, and no other thickness was tried.", "The remaining notes are on the crystal's structure and ground state.", "Nd is calculated as trivalent, with its 4f electrons held in the core, so their moment and levels are left out. Its PAW file is pslibrary's, regenerated with an added f projector that was set by agreement with VASP."], "caution": "Some of these results are doubtful; see the notes after them.", "values": {"mean_surface_energy_J_per_m2": 1.34, "work_function_eV": [3.12, 2.87], "mean_tensile_surface_stress_averaged_over_directions_N_per_m": 0.2, "outer_atoms_move_out_from_slab_middle_A": [{"C": -0.41}, {"Ni": -0.26}]}, "structure": {"cell": {"a": 3.856, "b": 4.51, "c": 6.084}, "sites": [["Nd", "2a", 0, 0, 0], ["Ni", "2b", 0.5, 0, 0.3886], ["C", "4e", 0.5, 0.1506, 0.6981]], "relaxed_in": "r²SCAN", "starting_structure": "a calculated one from the Materials Project", "slab": {"atoms": 24, "thickness_A": 15.8, "surface_cell": {"a": 3.79, "b": 5.4, "gamma": 78.2}}}, "ground_state": {"method": "r²SCAN", "program": "our DFT code", "energy_above_hull_meV_per_atom": 0, "magnetic_order_without_4f_moments": "none"}, "notes_on_the_results": {"notes": ["Those differ slightly, which adds to the error of any difference between the runs, and can by itself fail a check."]}, "run_times": {"this_property": ["The learned potential PET-OMat, first guess at the structure, which DFT may not use (4 atoms): 7 s on 4 vCPUs (AMD EPYC).", "The learned potential PET-OMat, screening and relaxations of candidate slabs, 3 runs (at most 112 atoms): from 25 s (1 face) to 2.2 min (12 faces) on 16 vCPUs, summing to 3.4 min.", "Our DFT code, r²SCAN relaxation in a fixed cell, 5 runs (cell with vacuum): from 32 s (16 atoms, 100 k-points, 5 steps) to 1.7 min (32 atoms, 48 k-points, 5 steps) on 16 vCPUs, summing to 5.2 min.", "Our DFT code, r²SCAN single point, 6 runs: from 20 s (8 atoms, 1,836 k-points) to 3.2 min (24 atoms, 150 k-points, cell with vacuum) on 16 vCPUs (Intel Xeon), summing to 8.6 min.", "Our DFT code, r²SCAN single point, 3 runs (4 atoms): from 47 s (3,825 k-points) to 1.8 min (3,750 k-points) on 4 vCPUs, summing to 4.0 min.", "Our DFT code, r²SCAN single point (32 atoms, 108 k-points, cell with vacuum): 3.9 min on 16 vCPUs (Intel Xeon).", "Together these used 5.9 vCPU-hours.", "These runs were for 5 cuts of its faces together."]}}